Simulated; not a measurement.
{"formula": "Y3ScCu4", "space_group": "P4/mmm", "property": "optical response and colour of a metal", "method": {"name": "r²SCAN", "program": "dft", "known_error": "In our tests on 21 metals, its reflectance near 633 nm missed the measured one by 4 percentage points in the median, but by 19 to 28 in copper, TiN and AuAl₂, and in an earlier test by 38 in VN."}, "notes": ["The spectrum is that of independent particles, without local fields or spin–orbit coupling. The free electrons' damping isn't calculated, but taken as 0.1 eV. The transitions between bands are smeared by 0.1 eV, and their lifetimes, which would smooth peaks and dips, are left out.", "A reflectance is a flat surface's at normal incidence, and the colour is that of its mirror reflection in daylight. They and ε are means over polarisations. The film is free-standing and has that mean ε, and the sunlight is AM1.5G. The sphere is far smaller than the wavelength, and a value for a range is a mean over photon energy. The dip is the lowest clear local minimum from 390 to 750 nm, and its place is only rough.", "r²SCAN puts the filled d bands of Cu too high, so any transitions from them begin too low, in a true metal by some tenths of an eV.", "The lowest plasmon is taken as the first energy at which ε₁ rises through zero with an ε₂ under 2, or under 5 if that zero is sharp. The strongest peak of energy loss can lie far higher. Over 8 eV ε₁ often grazes zero, so the plasmon can be many eV wide, and another zero could have counted. Its energy hasn't been tested against measurement."], "values": {"unscreened_plasma_energy_of_free_electrons_eV": 4.92, "least_unscreened_plasma_energy_over_polarisations_eV": 4.27, "polarisation_of_plasmon_and_onset": "across c", "lowest_plasmon_eV": 12.24, "interband_onset_eV": null, "reflectance_percent": {"450 nm": 33, "550 nm": 40, "633 nm": 47, "650 nm": 51}, "permittivity_at_633_nm": {"ε1": -2.8, "ε2": 6.2}, "dip_in_reflectance": {"wavelength_nm": 420, "reflectance_percent": 31}, "interband_ε2": {"0.5 eV": 63, "0.75 eV": 52, "1 eV": 31, "1.25 eV": 12, "1.5 eV": 6.9, "2 eV": 6.1, "3 eV": 6.7, "5 eV": 8.1}, "plasmonic_quality_−ε1/ε2_at_633_nm": 0.45, "colour_CIELAB": {"L*": 70, "a*": 1, "b*": 8, "C*": 8}, "sunlight_absorbed_by_an_opaque_piece_percent": 39, "daylight_through_a_10_nm_film_percent": 49, "width_of_hyperbolic_range_eV": 0.0, "absorption_of_a_small_sphere_in_water_um2_per_um3": {"400 to 700 nm": 29, "700 to 1350 nm": 6.7}, "mean_interband_ε2_from_800_to_2500_nm": 31}, "structure": {"cell": {"a": 3.405, "c": 13.653}, "sites": [["Y", "1a", 0, 0, 0], ["Y", "2g", 0, 0, 0.2574], ["Sc", "1b", 0, 0, 0.5], ["Cu", "2h", 0.5, 0.5, 0.1273], ["Cu", "2h", 0.5, 0.5, 0.3949]], "relaxed_in": "r²SCAN", "starting_structure": "a calculated one from the Alexandria database"}, "ground_state": {"method": "r²SCAN", "program": "dft", "energy_above_hull_meV_per_atom": 23, "magnetic_order": "none"}, "notes_on_the_results": {"notes": ["The free electrons' plasma energy is 4.92 eV (5.2 across c and 4.3 along c). The plasmon is given for light polarised across c, where the crystal conducts best. That polarisation's ε₁ first rises through zero at 2.58 eV, but with an ε₂ of 7.0 that is too damped to count as a plasmon. The lowest zero that is sharp, or has little loss, is the plasmon at 12.24 eV.", "Up to 8 eV, the mean ε₂ of the transitions between bands has a local peak of 11 at 4.2 eV. For light polarised across c, the ε₂ of the transitions between bands is already over 1 at 0.3 eV, the lowest energy that is looked at, so no onset is given. A clear window, in which it stays under 1 just above the plasmon, is looked for only where the plasmon lies under 5 eV.", "Between 0.5 and 5 eV, a small sphere of it in water absorbs with its most prominent peak at 1.92 eV, where its cross-section for each volume is 34 μm² per μm³ and ε is −3.4 + 6.0i. By 5 eV that cross-section has risen further, to 63. The sphere's plasmon needs ε₁ near −3.5 and a small ε₂.", "From 2.38 eV to 2.58 eV, ε₁ is negative for one polarisation and positive for another, and that is the widest of several such stretches. But to count as hyperbolic it has to be larger in size than ε₂ in both, and no such range is 0.05 eV wide. Within that stretch it comes nearest at 2.48 eV, where ε is −0.37 + 7.5i across c and 0.17 + 7.9i along c."]}, "run_times": {"this_property": ["r²SCAN single point with independent-particle optics (8 atoms, 392 k-points, 129 bands, k·p interpolation between the k-points): 87 s on 4 vCPUs (AMD EPYC)."]}}